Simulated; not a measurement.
{"subject": "a clean grain boundary", "material": "Ti (hcp)", "boundary": "(11-25)[1-100] symmetric tilt boundary", "method": "Plane-wave PAW DFT in our DFT code, at 0 K, without vibrations or spin–orbit coupling. The cell is a periodic bicrystal of 64 atoms, with two equivalent boundaries about 13 Å apart. r²SCAN relaxed its atoms (to 0.01 eV/Å, from a shaken start in place of the program's test for saddles) and its third vector, with the other two held at r²SCAN's bulk lattice. The boundary's energy is the bicrystal's excess over the perfect crystal, on the same k-points in the plane. The work of separation is the energy to part one boundary into two faces in the same repeat, so it has no plastic work and no larger reconstruction. The faces are as the cut leaves them, and may keep part of the boundary. r²SCAN relaxed the faces on a coarser mesh, and their energy is on the bicrystal's. The values in PBEsol and RPBE are single points on r²SCAN's structures, scaled evenly to each method's own bulk volume. The bicrystal's mesh has 78 k-points, a Gaussian smearing of 0.15 eV is extrapolated to none, and the smooth cutoff's middle is 450 eV in r²SCAN, 450 eV in PBEsol and 450 eV in RPBE. The search for lower electronic states was on for these energies.", "search": "Potentials only proposed the structures. 5,805 trials, many with annealing, varied the grains' slide and the boundary's number of atoms, in repeats of up to 2 coincidence cells. Most ran on the learned potential NEP89, and the learned potential PET-MAD ranked the best. The first two searches, which were independent, did not end on the same energy. No other form came close on the potential, and r²SCAN relaxed this one. The cut is the weakest that the potential found among 53 flat and wavy ones, with the two weakest compared in r²SCAN.", "lab_check": "This sort missed its lab check, of clean boundaries in metals. The median of three of our higher-energy boundaries stood for a polycrystal. The energies were measured hot, and ours are at 0 K. Works of separation are unchecked.", "our_tests": "These are of samples from all our crystals. Of 62 boundaries searched again, about three times as long and from other seeds, 4 fell by 3 to 5% in energy and no other by over 1%. In 30, grains 1.7 times as thick changed the energy by 1.3% on average (at most 6.5%), and the excess volume by 0.03 Å (10% of its mean). Relaxing 13 again, with no symmetry and the program's own tolerances and test for saddles, left 12 within 0.5%, while one grain of the other transformed. On six, VASP's r²SCAN was within 3% of our DFT code's in the work of separation, and in the energy within 4%, or 0.003 J/m² for a twin of 0.02.", "doubts": ["In our r²SCAN single points the ω phase lies about 15 meV an atom below hcp, so an ω-like core would be favoured.", "Some of these results are doubtful; see the notes after them."], "geometry": {"relation": "The upper grain is the lower one turned by 180° about the boundary's normal.", "disorientation_deg": 65, "lower_grain's_directions": {"x": "[1-100]", "y": "[5 5 -10 -6]"}, "r²SCAN_lattice_constants_A": [2.936, 2.936, 4.638], "in_series": ["symmetric tilt about [1-100], at 65° (the tilt angle, which is 0° on (0001))"]}, "boundary_energy_J_m2": {"r²SCAN": 0.673, "PBEsol": 0.635, "RPBE": 0.655}, "work_of_separation_J_m2": {"r²SCAN": 3.68, "PBEsol": 4.12, "RPBE": 3.32}, "agreement": "The methods agree on the sign of the boundary's energy, and span 6% of r²SCAN's value. The methods agree on the sign of the work of separation, and span 22% of r²SCAN's value.", "r²SCAN_plain_faces": {"about": "r²SCAN relaxed the perfect crystal's slab, 14 Å thick or more and in its smallest repeat, at the flat cut on this plane that the potential found weakest. Where the grains' planes differ, it's the mean of their two slabs. The work to those faces is the work of that cleaving less the boundary's energy.", "work_of_cleaving_the_perfect_crystal_J_m2": 4.34, "work_of_separation_to_those_faces_J_m2": 3.67}, "r²SCAN_form": {"about": "A bond joins atoms within 3.52 Å. An atom is disturbed if its nearest shells, of twelve or more atoms, lie, as a root mean square, over a tenth of the shortest bond from their places in either grain. A hole's radius is the distance from its middle to the nearest nucleus. Counts are for one boundary.", "excess_volume_A3_per_A2": 0.08, "repeat_in_coincidence_cells": 1, "repeat's_area_A2": 44.1, "the_boundary's_plane_is": "no mirror or glide plane", "disturbed_atoms_per_nm2": 43.0, "net_bonds_missing_per_nm2": 6.8, "bonds_cut_in_separation_per_nm2": 54.4, "shortest_distances_A": {"bicrystal": {"Ti–Ti": 2.54}, "bulk": {"Ti–Ti": 2.87}}, "roomiest_hole's_radius_A": {"bicrystal": 2.08, "bulk": 2.05}}, "r²SCAN_sites": {"about": "The 12 most disturbed of the boundary's unlike sites, and then the bulk's.", "columns": ["element", "height_over_the_boundary_A", "in_each_repeat", "bonds", "shortest_bond_A", "mean_bond_A", "voronoi_volume_A3", "moment_muB"], "rows": [["Ti", -0.17, 1, 11, 2.54, 2.86, 16.5, -0.34], ["Ti", 1.03, 1, 11, 2.63, 2.9, 16.8, 0.47], ["Ti", -0.26, 1, 12, 2.71, 2.93, 17.0, -0.07], ["Ti", 1.23, 1, 11, 2.7, 2.97, 18.8, 0.16], ["Ti", -1.52, 1, 11, 2.7, 2.89, 16.9, -0.04], ["Ti", -0.39, 1, 12, 2.79, 3.0, 18.6, 0.01], ["Ti", 1.03, 1, 11, 2.7, 2.88, 17.1, -0.01], ["Ti", -1.8, 1, 12, 2.74, 3.0, 18.5, -0.04], ["Ti", -1.61, 1, 12, 2.71, 2.93, 17.0, 0.04], ["Ti", 1.16, 1, 14, 2.83, 3.01, 18.0, -0.03], ["Ti", 2.59, 1, 11, 2.75, 2.88, 17.2, -0.06], ["Ti", -3.09, 1, 12, 2.75, 2.92, 17.0, 0.0], ["Ti", "bulk", null, 12, 2.87, 2.9, 17.3, 0.0]]}, "r²SCAN_structure": {"about": "The relaxed bicrystal, in Cartesian Å. One boundary lies at z = 12.62, and the other at about 0.", "cell": [[5.085, 0.0, 0.0], [2.542, 8.682, 0.0], [0.0, 0.0, 25.246]], "atoms": ["Ti 4.62 8.51 1.03", "Ti 3.03 4.96 1.03", "Ti 4.63 1.07 1.16", "Ti 5.60 5.92 1.23", "Ti 2.09 2.47 2.34", "Ti 2.68 7.34 2.59", "Ti 4.63 3.60 2.81", "Ti 3.01 0.04 3.48", "Ti 2.10 4.89 3.76", "Ti 0.39 1.15 3.98", "Ti 4.68 6.15 4.18", "Ti 2.90 2.45 5.06", "Ti 7.19 7.38 5.37", "Ti 5.51 3.71 5.58", "Ti 4.57 8.58 6.02", "Ti 2.95 4.90 6.49", "Ti 4.74 1.21 6.74", "Ti 5.41 6.12 7.13", "Ti 2.07 2.49 7.92", "Ti 2.95 7.46 8.11", "Ti 4.58 3.67 8.31", "Ti 5.52 8.59 8.57", "Ti 2.12 4.98 9.27", "Ti 5.19 1.28 9.53", "Ti 4.63 6.14 9.91", "Ti 3.02 2.67 10.83", "Ti 7.15 7.57 10.88", "Ti 5.56 3.68 11.02", "Ti 2.06 0.08 11.11", "Ti 2.64 5.11 12.24", "Ti 5.07 1.37 12.36", "Ti 5.25 6.46 12.45", "Ti 3.01 0.17 13.65", "Ti 4.59 3.72 13.66", "Ti 3.00 7.61 13.79", "Ti 2.02 2.76 13.85", "Ti 5.54 6.21 14.96", "Ti 4.95 1.35 15.21", "Ti 3.00 5.08 15.43", "Ti 4.62 8.64 16.11", "Ti 5.53 3.79 16.38", "Ti 7.24 7.53 16.61", "Ti 2.95 2.54 16.80", "Ti 4.73 6.23 17.68", "Ti 0.43 1.30 17.99", "Ti 2.12 4.97 18.20", "Ti 3.06 0.10 18.64", "Ti 4.67 3.78 19.11", "Ti 2.89 7.47 19.37", "Ti 2.22 2.56 19.75", "Ti 5.55 6.19 20.54", "Ti 4.68 1.22 20.73", "Ti 3.05 5.01 20.94", "Ti 2.11 0.09 21.19", "Ti 5.51 3.70 21.89", "Ti 2.43 7.40 22.15", "Ti 3.00 2.54 22.53", "Ti 4.61 6.01 23.45", "Ti 0.47 1.11 23.51", "Ti 2.07 5.01 23.64", "Ti 5.56 8.61 23.73", "Ti 4.99 3.57 24.86", "Ti 2.56 7.31 24.98", "Ti 2.38 2.22 25.08"]}, "notes_on_the_results": {"doubts": ["Few or none of the search's random starts led straight to this form, so a lower one may well exist.", "With all its atoms free, the cleaved cell's thin grains or its second boundary changed, and r²SCAN's work of separation was 2.99 J/m². So the half of it around that boundary was held, which can leave the work a few per cent high.", "On the final mesh the cleaved cell has a force of 0.4 eV/Å left, counting its held atoms.", "The grains are distorted even in their middles (an atom's neighbours lie up to 0.27 Å from their places), so the two boundaries interact. ", "59% of the cell's atoms fit neither grain, so this is a wide layer, perhaps of another phase, whose energy needn't be a sharp boundary's and may depend on the cell.", "In r²SCAN the bicrystal is spin-polarised.", "In r²SCAN, PBEsol and RPBE the cleaved cell is spin-polarised."]}, "run_times": ["search for the boundary's low forms, on the learned potential NEP89 (in LAMMPS) and the learned potential PET-MAD, 4 runs: 700 to 1,139 s each on 16 vCPUs (AMD EPYC, Intel Xeon).", "r²SCAN relaxation of the bulk, in our DFT code (2 atoms): 21 s on 16 vCPUs (AMD EPYC).", "r²SCAN relaxation of one form of the boundary, with single points of it and of the perfect crystal, in our DFT code (64 atoms): 584 s on 16 vCPUs (AMD EPYC 9755).", "r²SCAN single points of the bicrystal and the perfect crystal, in our DFT code (64 atoms): 3,657 s on 16 vCPUs (Intel Xeon).", "search for the weakest cut, on the learned potential PET-MAD, 2 runs (64 atoms): 131 to 192 s each on 16 vCPUs (AMD EPYC).", "r²SCAN relaxation and single point of the cleaved cell, in our DFT code, 2 runs (64 atoms): 12,983 to 24,589 s each on 16 vCPUs (Intel Xeon, Intel Xeon Platinum 8488C).", "r²SCAN relaxation and single point of the cleaved cell, in our DFT code, 3 runs (36 to 64 atoms): 160 to 494 s each on one H100.", "PBEsol relaxation of the bulk, in our DFT code (2 atoms): 16 s on 16 vCPUs (AMD EPYC).", "PBEsol single points of the bicrystal and the perfect crystal, in our DFT code (64 atoms): 23 s on one H100.", "PBEsol single point of the cleaved cell, in our DFT code (64 atoms): 64 s on one H100.", "RPBE relaxation of the bulk, in our DFT code (2 atoms): 20 s on 16 vCPUs (AMD EPYC).", "RPBE single points of the bicrystal and the perfect crystal, in our DFT code (64 atoms): 24 s on one H100.", "RPBE single point of the cleaved cell, in our DFT code (64 atoms): 74 s on one H100.", "search for the perfect crystal's weakest flat cut, on the learned potential PET-MAD (36 atoms): 23 s on 8 vCPUs (AMD EPYC)."]}